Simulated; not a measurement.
{"formula": "Ca2CoAgN", "space_group": "P4/mmm", "property": "Bader charges", "method": {"name": "r²SCAN, with Bader's analysis of the density", "program": "our DFT code", "known_error": "In our tests on over 100 crystals, our DFT code's and VASP's mean charges of an element differed by 0.01 e in the median, and by about 0.3 e at most, in perchlorates, where our DFT code's match a calculation with all the electrons."}, "notes": ["A Bader charge is not an oxidation state: in a salt it's usually smaller, and in an alloy it also counts how the atoms share the space.", "Our own script averages the atoms' charges, and gives any maximum of the density on a bond between two like atoms of a non-metal or metalloid to those atoms.", "Electrons between the atoms, as in an electride, count as an atom's unless the density has a maximum there.", "The remaining notes are on the crystal's structure and ground state.", "r²SCAN can give a metal moments that are too large, or that the real one lacks, and can choose the wrong order.", "r²SCAN puts the magnetic metals Cr, Fe and Co too low in energy beside many of their compounds, so this crystal's energy above the hull may be too high."], "values": {"mean_charges_e": {"Ca": 1.36, "Co": 0.04, "Ag": -1.19, "N": -1.58}, "mean_basin_volumes_Å3": {"Ca": 13.5, "Co": 18.5, "Ag": 31.4, "N": 14.1}}, "structure": {"cell": {"a": 5.062, "c": 3.553}, "sites": [["Ca", "2e", 0, 0.5, 0.5], ["Co", "1a", 0, 0, 0], ["Ag", "1c", 0.5, 0.5, 0], ["N", "1b", 0, 0, 0.5]], "relaxed_in": "r²SCAN", "starting_structure": "a calculated one from the Alexandria database"}, "ground_state": {"method": "r²SCAN", "program": "our DFT code", "energy_above_hull_meV_per_atom": 57, "magnetic_order": "antiferromagnetic"}, "run_times": {"this_property": ["Our DFT code, r²SCAN single point with Bader charges (10 atoms, 490 k-points, spin-polarised): 16 s on 16 vCPUs (AMD EPYC)."]}}